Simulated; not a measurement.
{"formula": "CsRe(CN)3", "space_group": "Fm-3m", "property": "band gap", "method": {"name": "HSE06, without phonons or spin–orbit coupling", "program": "dft", "known_error": "In our tests HSE06 left no gap in two magnets that are measured to have one of about 1 eV or more."}, "notes": ["The calculation keeps the crystal's symmetry, so it could miss a gap that needs orbitals or charges to order, or atoms to pair.", "Spin–orbit coupling, which is left out, can open a gap in a partly filled 4d or 5d shell.", "An atomic sphere holds only a third to three quarters of a 4d or 5d ion's spin.", "The remaining notes are on the crystal's structure and ground state.", "Without a U, r²SCAN can turn an insulating salt or complex with moments into a metal.", "The magnetic orders were compared without spin–orbit coupling, which is strong on Re, and can change which is lowest."], "caution": "The crystal's structure or ground state is in some doubt; see the notes after the results.", "values": {"band_gap_eV": 0.0, "sizes_of_the_largest_moments_within_atomic_spheres_μB": {"Re": 0.69}}, "structure": {"cell": {"a": 10.449}, "sites": [["Cs", "8c", 0.25, 0.25, 0.25], ["Re", "4a", 0, 0, 0], ["Re", "4b", 0.5, 0.5, 0.5], ["C", "24e", 0.1949, 0, 0], ["N", "24e", 0.308, 0, 0]], "relaxed_in": "r²SCAN", "starting_structure": "a calculated one, made by putting other elements into a structure from the Materials Project or the Crystallography Open Database and relaxing it with the learned potential PET-OMat"}, "ground_state": {"method": "r²SCAN", "program": "dft", "energy_above_hull_meV_per_atom": 0, "band_gap_eV": 0.0, "band_gap_with_spin_orbit_eV": 0.0, "magnetic_order": "antiferromagnetic"}, "notes_on_the_results": {"notes": ["The remaining notes are on the crystal's structure and ground state.", "Only some starts reach its moments, and DFT often gives such a metal moments that the real one lacks, so this one's may not be real."]}, "run_times": {"this_property": ["HSE06 single point with band energies, 2 runs (32 atoms, 32 k-points, bands at 3 k-points, spin-polarised): 90 s to 2.9 min each on 32 vCPUs (Intel Xeon).", "PBEsol+U single point, 2 runs (32 atoms, 4 k-points, spin-polarised): 13 to 14 s each on 4 vCPUs (Intel Xeon).", "PBEsol+U search for the lowest filling of the orbitals (32 atoms, 4 k-points, spin-polarised, light settings): 35 s on 4 vCPUs (Intel Xeon).", "PBEsol+U single point, 2 runs (32 atoms, 4 k-points, spin-polarised): 28 to 33 s each on 4 vCPUs (Intel Xeon).", "Together these used 2.5 vCPU-hours."]}}